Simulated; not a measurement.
{"step": "cyclo[C(CH2CH3)(SiH3)CHCHCHCH]* → cyclo[C(CH2CH3)(SiH2)CHCHCHCH]* + H*", "face": "CoSi₂(110)", "about": "Part of a network of reactions for the thermal atomic layer deposition of CoSi2 on itself. The slab was cut from the crystal at rev-vdW-DF2's lattice (a = 5.349 Å), and is 7.6 Å thick, with its lowest 60% of atoms held and Co and Si outermost. In rev-vdW-DF2 its surface energy is 16% above that of the lowest face that was tried, (111), at chemical potentials midway between those of the film's equilibria with its two neighbouring solids. In rev-vdW-DF2's tests of this slab with Cl, CO and an adatom, a finer k-mesh than the energies' moved an energy of adsorption by up to 0.03 eV (1.8%), a wider cell (where the site was the same) by 0.02 eV (1.3%), and more held layers by 0.03 eV (1.8%), where the percentages are of those energies' mean size.", "method": "Plane-wave PAW DFT in our DFT code. rev-vdW-DF2 made the structures and vibrations, from starts that learned potentials proposed, and r²SCAN+rVV10, optB88-vdW and RPBE are single points on those structures. optB88-vdW is close kin to rev-vdW-DF2, so their agreement shows little, and RPBE has no dispersion, so it binds large fragments too weakly. A star marks what is adsorbed. Each fragment is alone in its cell on a clean face, where a film that grows is crowded and rough. Energies are electronic, with no zero-point energy unless they say so. The slab is Co30Si60, with its lowest 54 atoms held, in a cell of 1.21 nm² by 27.5 Å, with a dipole correction. Its k-mesh is 2×2 shifted for structures and 3×3 shifted for energies, which are extrapolated from a Gaussian smearing of 0.2 eV. Each energy had a search for lower electronic states. rev-vdW-DF2's also tested for a magnet, and the other methods have spin only where it found one. Wavenumbers are with the slab held still, so by the reduced mass the stretch of a bond to one of its atoms is too low, by up to about half where that atom is much the lighter. Reactants and products are each at their lowest found, and apart, from runs that aren't among those timed here. For a metal complex that any cycle doses, a whole silane, H2, O2, O3 and N2O, that is only among the forms in which it lands from the gas. Free molecules and solids were relaxed in rev-vdW-DF2 too, in cells and meshes of their own, and each method has one cutoff for them and the slab. Atoms count as bonded within 1.22 times the sum of their covalent radii plus 0.1 Å, and hollows of different stacking aren't told apart.", "search": "The learned potential PET-MAD began 18 scans and 40 guesses with the bonds half made, and refined the lowest, which it also tried at 24 other places. Another learned potential climbed from 32 copies of the lowest tops. DFT tried 4 of the lowest paths, and a lower one may exist. Moves between sites and conformers are taken to be faster than the step. One calculator jumped between all these structures, which is the likely cause of any warning on its trajectory's energy.", "known_errors": ["Against 15 barriers of small molecules on Ru, Rh, Ir and NiAl, derived from measurements (three are those of functionals that match molecular beams, one of them RPBE), the mean absolute error was 0.41 eV (46% of the mean size) in rev-vdW-DF2, 0.50 (55%) in r²SCAN+rVV10, 0.35 (39%) in optB88-vdW and 0.16 (18%) in RPBE. On average rev-vdW-DF2 put the 7 from the gas 0.56 eV (77%) too low, the 5 splittings on the surface 0.29 eV (31%) too low and the 3 recombinations 0.28 eV (22%) too high. In rev-vdW-DF2, 29 differences between them of over 0.2 eV (0.87 on average) were 58% off, and 86% had the right sign. So rev-vdW-DF2 missed our pass mark (0.2 eV and 25%, with differences under 50% off and 85% right in sign). RPBE met it. Trends between faces are barely tested. No measured case had a halogen, a precursor or a large ligand, or was on Mo or a silicide.", "A random 162 steps were searched again on PET-MAD alone, about three times as hard and from another seed. In rev-vdW-DF2 its top was over 0.1 eV lower (about 14% of a typical barrier) in 24, and that much higher in 11. Only 10 of the lower ones were converged saddles that lead to the products, and those were at most 0.5 eV lower.", "As a test of the program alone, VASP made r²SCAN+rVV10 single points on the same structures for 1099 steps of smaller fragments without spin. Its barriers differed from our DFT code's by a mean 0.004 eV (0.6% of their mean size), and by at most 0.03."], "outcome": "The top is a saddle that was converged on DFT's forces, with a negative curvature along its mode. DFT relaxations from its two sides gave the structures before and after it. Those could stop at 0.05 eV/Å, so either may be a shelf and no true minimum.", "top_above_the_reactants_eV": {"r²SCAN+rVV10": 1.14, "optB88-vdW": 0.84, "RPBE": 1.34}, "top_above_the_free_molecule_eV": {"r²SCAN+rVV10": -0.81, "RPBE": 1.18, "signs": "differ, but only by RPBE's"}, "reaction_energy_eV": {"rev-vdW-DF2": -0.61, "r²SCAN+rVV10": -0.68, "optB88-vdW": -0.72, "RPBE": -0.46, "range": "0.26 eV, 42% of their mean size (0.11 eV without RPBE)", "signs": "agree"}, "rates": {"about": "By transition-state theory, at kT/h over the highest in free energy of the top and the two sides, with no tunnelling, diffusion or count of equivalent paths. Where two fragments meet, a constant is per site, and is to be multiplied by both coverages. The adsorbate's atoms vibrate harmonically on a rigid slab, with imaginary modes and those under 50 cm⁻¹ raised to that, which understates the entropy of what is loosely bound.", "°C": [200, 300, 400], "forward": {"rev-vdW-DF2_zero_point_change_to_the_top_eV": 0.03, "rev-vdW-DF2_prefactor_over_the_top_at_300_°C_per_s": "1.1e+12", "log10_rate_constant_per_s": {"rev-vdW-DF2": [1.2, 3.1, 4.4], "r²SCAN+rVV10": [-0.4, 1.8, 3.3], "optB88-vdW": [2.8, 4.4, 5.5], "RPBE": [-2.6, 0.0, 1.7], "range": [5.4, 4.4, 3.8], "range_without_RPBE": [3.2, 2.6, 2.2]}}, "backward": {"rev-vdW-DF2_zero_point_change_to_the_top_eV": 0.0, "rev-vdW-DF2_prefactor_over_the_top_at_300_°C_per_s": "6.3e+12", "log10_rate_constant_per_s": {"rev-vdW-DF2": [-4.3, -1.3, 0.9], "r²SCAN+rVV10": [-6.6, -3.2, -0.8], "optB88-vdW": [-3.8, -0.9, 1.2], "RPBE": [-6.4, -3.0, -0.7], "range": [2.8, 2.3, 2.0], "range_without_RPBE": [2.8, 2.3, 2.0]}}, "from_the_gas": {"about": "Of an ideal gas that is trapped at every collision, and then either leaves or takes this step, on 15 sites a nm².", "collisions_per_site_and_s_at_10_Pa": [7200.0, 6600.0, 6100.0], "log10_chance_per_collision": {"rev-vdW-DF2": [-1.2, -2.2, -2.9], "r²SCAN+rVV10": [0.0, -0.3, -1.1], "optB88-vdW": [-1.3, -2.2, -2.9], "RPBE": [-19.8, -17.5, -15.9], "range": [19.8, 17.2, 14.8], "range_without_RPBE": [1.3, 1.9, 1.8]}}}, "in_rev-vdW-DF2": {"apart": {"cyclo[C(CH2CH3)(SiH3)CHCHCHCH]*": "Si to 1 Co and 1 Si; H to 1 Co; H to 1 Si; C to 1 Co (×2)", "cyclo[C(CH2CH3)(SiH2)CHCHCHCH]*": "Si to 1 Co and 1 Si; H to 1 Co; C to 1 Si (×2)", "H*": "H to 1 Co and 1 Si"}, "along_the_path": {"before": {"eV_against_the_top_on_the_structures_mesh": -0.08, "parting_Si9–H10_Å": 1.56, "bonded": "H to 1 Co; C to 1 Si (×2)"}, "top": {"eV_against_the_top_on_the_structures_mesh": 0.0, "parting_Si9–H10_Å": 1.68, "bonded": "Si to 1 Co; H to 1 Co; C to 1 Si (×2)"}, "after": {"eV_against_the_top_on_the_structures_mesh": -0.06, "parting_Si9–H10_Å": 2.2, "bonded": "Si to 1 Co; H to 1 Co and 1 Si; C to 1 Si (×2)"}}, "at_the_top": {"bonds_to_the_slab_Å": {"Si9–Co(s)": [2.62], "H10–Co(s)": [1.57], "C17–Si(s)": [2.0], "C19–Si(s)": [1.9]}, "own_bonds_Å": {"C1–C5": 1.53, "C5–C8": 1.55, "C8–Si9": 1.91, "Si9–H10": 1.68, "Si9–H11": 1.5, "Si9–H12": 1.49, "C8–C13": 1.53, "C13–C15": 1.35, "C15–C17": 1.5, "C8–C19": 1.56, "C17–C19": 1.52}, "bader_charge_e": -1.21, "bader_charges_e": {"C1": 0.01, "C5": 0.01, "C8": -0.62, "Si9": 2.43, "C13": -0.05, "C15": -0.03, "C17": -0.55, "C19": -0.64}, "work_function_eV": {"clean": 5.09, "with_it": 4.54}, "d_band_centre_of_the_bonded_atoms_when_clean_eV": -1.17, "largest_move_of_a_slab_atom_Å": 0.41, "wavenumbers_cm-1": "97i 69 82 109 140 155 212 227 246 291 324 345 365 419 433 535 580 598 694 729 741 752 761 785 871 905 913 925 946 966 1011 1017 1030 1059 1067 1089 1115 1143 1181 1230 1237 1277 1288 1364 1367 1436 1442 1531 1697 2124 2148 2822 2838 2879 2886 2933 2989 3008 3085 3110", "structure_Å": "C1 0.00 0.00 3.08; H2 -0.18 -0.37 4.10; H3 -0.94 0.44 2.71; H4 0.74 0.81 3.13; C5 0.46 -1.12 2.15; H6 0.70 -0.70 1.15; H7 -0.39 -1.82 1.98; C8 1.67 -1.93 2.65; Si9 3.21 -0.80 2.72; H10 3.82 0.22 1.54; H11 3.07 0.36 3.67; H12 4.40 -1.60 3.15; C13 1.07 -2.79 3.76; H14 0.90 -2.46 4.78; C15 0.57 -3.92 3.21; H16 -0.05 -4.65 3.73; C17 1.03 -4.10 1.79; H18 1.40 -5.12 1.63; C19 2.15 -3.07 1.71; H20 3.04 -3.52 2.21; Co(s) 3.39 -0.36 0.14; Si(s) 0.00 -3.82 0.09; Si(s) 2.78 -2.61 -0.02"}}, "doubts": ["Some of these results are doubtful; see the notes after them."], "notes_on_the_results": {"doubts": ["On PET-MAD the molecule broke as it landed in 47 of 112 tries, so it probably also has a faster way to split than this one."]}, "run_times": ["a search for a fragment's poses with the learned potential PET-MAD (110 atoms): 1,320 s on 16 vCPUs (AMD EPYC).", "a search for a step's saddles with the learned potential PET-MAD (110 atoms): 2,559 s on 16 vCPUs (AMD EPYC).", "rev-vdW-DF2 search for a saddle and its ends in our DFT code, with the learned potential PET-MAD choosing the steps, 2 runs (110 atoms): 485 to 772 s each on 16 vCPUs (AMD EPYC).", "rev-vdW-DF2 relaxation of a slab in our DFT code (90 atoms): 25 s on 16 vCPUs (AMD EPYC).", "rev-vdW-DF2 single point on a slab in our DFT code, with a search for lower electronic states, 3 runs (90 to 110 atoms): 54 to 698 s each on 16 vCPUs (Intel Xeon).", "r²SCAN+rVV10 single point on a slab in our DFT code, with a search for lower electronic states, 2 runs (90 to 110 atoms): 193 to 262 s each on 16 vCPUs (AMD EPYC, Intel Xeon).", "optB88-vdW single point on a slab in our DFT code, with a search for lower electronic states, 2 runs (90 to 110 atoms): 61 to 86 s each on 16 vCPUs (AMD EPYC).", "RPBE single point on a slab in our DFT code, with a search for lower electronic states, 2 runs (90 to 110 atoms): 65 s each on 16 vCPUs (AMD EPYC, Intel Xeon).", "searches for saddles and their ends with a learned potential, and not DFT (110 atoms): 29 s on one shared H100.", "rev-vdW-DF2 force constants of an adsorbate by finite differences in our DFT code, 4 runs (110 atoms): 454 to 899 s each on 16 vCPUs (AMD EPYC, Intel Xeon)."]}